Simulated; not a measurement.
{"formula": "CdZnSeS", "space_group": "P3m1", "property": "surface energy and band edges", "of": {"face": "(1 1 -2 0)", "termination": "CdZnSeS, with CdZnSeS at 2.04 Å beneath it as cut"}, "method": {"name": "r²SCAN on a slab, with HSE06 for the band edges that are marked so", "program": "dft", "known_error": "In our tests on ten faces, ionisation energies were on average 0.4 eV off in HSE06 and 0.8 in r²SCAN, and up to 1.1 and 1.7 too low (MgO), and seven faces' affinities 0.3 and 0.4 eV off on average, and up to 0.9 and 1.2; the surface energy is untested."}, "notes": ["The cut breaks 4.2 Cd–S (2.53 Å) and 4.2 Zn–Se (2.48 Å) bonds per nm², for the two new faces together.", "The slab is bare and stoichiometric. A learned potential (PET-OMat) chose its cut and starting positions, from which r²SCAN relaxed it, with its middle held. A reconstruction may have been missed.", "The remaining notes are on the crystal's structure and ground state.", "The gap in r²SCAN is typically 20 to 30% too narrow, by our tests."], "structure": {"cell": {"a": 4.074, "c": 6.691}, "sites": [["Cd", "1a", 0, 0, 0], ["Zn", "1b", "1/3", "2/3", 0.4852], ["Se", "1a", 0, 0, 0.6043], ["S", "1b", "1/3", "2/3", 0.1374]], "relaxed_in": "r²SCAN", "starting_structure": "a calculated one from the Open Quantum Materials Database", "slab": {"atoms": 40, "thickness_A": 20.4, "surface_cell": {"a": 6.69, "b": 7.06, "gamma": 90.0}}}, "values": {"surface_energy_J_per_m2": 0.38, "ionisation_energy_eV": 6.05, "electron_affinity_eV": 4.35, "ionisation_energy_hse06_eV": 6.41, "electron_affinity_hse06_eV": 4.17, "gap_at_face_eV": 1.7, "tensile_surface_stress_averaged_over_directions_N_per_m": 0.3, "outer_atoms_move_out_from_slab_middle_A": {"Zn": -0.52, "S": 0.2, "Cd": -0.39, "Se": 0.07}}, "ground_state": {"method": "r²SCAN", "program": "dft", "energy_above_hull_meV_per_atom": 41, "magnetic_order": "none"}, "run_times": {"this_property": ["The learned potential PET-OMat, first guess at the structure, which DFT may not use (4 atoms): 7 s on 4 vCPUs (AMD EPYC).", "The learned potential PET-OMat, screening and relaxations of candidate slabs, 4 runs (at most 128 atoms): from 27 s (1 face) to 3.1 min (12 faces) on 16 vCPUs (AMD EPYC), summing to 6.2 min.", "r²SCAN relaxation in a fixed cell, 8 runs (cell with vacuum): from 11 s (16 atoms, 12 k-points, 4 steps) to 2.5 min (72 atoms, 4 k-points, 8 steps) on 16 vCPUs, summing to 6.5 min.", "r²SCAN single point, 11 runs: from 6 s (4 atoms, 108 k-points) to 67 s (4 atoms, 2,128 k-points) on 4 vCPUs (AMD EPYC), summing to 4.8 min.", "r²SCAN single point, 16 runs: from 18 s (48 atoms, 4 k-points, cell with vacuum) to 9.1 min (72 atoms, 42 k-points, cell with vacuum) on 16 vCPUs (AMD EPYC), summing to 28 min.", "r²SCAN single point with band energies, 4 runs (cell with vacuum): from 29 s (24 atoms, 15 k-points, bands at 26 k-points) to 3.1 min (72 atoms, 9 k-points, bands at 17 k-points) on 16 vCPUs (AMD EPYC), summing to 7.3 min.", "r²SCAN single point with band energies, 2 runs (4 atoms, bands at 1 k-point): 5 s (75 k-points) and 7 s (144 k-points) on 4 vCPUs (AMD EPYC).", "HSE06 single point (4 atoms, 144 k-points): 10 s on 16 vCPUs (AMD EPYC).", "HSE06 single point, 4 runs (cell with vacuum): from 26 s (16 atoms, 6 k-points) to 3.8 min (48 atoms, 4 k-points) on 16 vCPUs (AMD EPYC), summing to 6.8 min.", "Together these used 15 vCPU-hours.", "These runs were for 6 cuts of its faces together."]}}